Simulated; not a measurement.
{"formula": "Ca2AgAu2Zn", "space_group": "Ibam", "property": "Mössbauer parameters", "of": {"nucleus": "197Au"}, "method": {"name": "r²SCAN", "program": "dft", "known_error": "Those of linear gold(I) were 11 to 38% too small, and those of square-planar gold(III) up to 1.9 mm/s off, most of all where the measured one is near zero."}, "notes": ["Spin–orbit coupling is left out, which can move the gradients at and beside Au. In our tests it moved some heavy elements' by next to nothing, and Bi's in Bi₂Se₃ by over half.", "The line was fitted to shifts from −1.47 to +2.45 mm/s, so one outside that range may be further off."], "values": {"sites": {"Au": {"isomer_shift_mm_per_s": null, "quadrupole_splitting_mm_per_s": -0.37, "Vzz_1e21_V_per_m2": -3.2, "asymmetry": 0.72, "Vzz_axis": "along b"}}}, "structure": {"cell": {"a": 6.056, "b": 14.613, "c": 6.039}, "sites": [["Ca", "8j", 0.234, 0.1694, 0], ["Ag", "4a", 0, 0, 0.25], ["Au", "8j", 0.2239, 0.3807, 0], ["Zn", "4b", 0.5, 0, 0.25]], "relaxed_in": "r²SCAN", "starting_structure": "a calculated one from the Alexandria database"}, "ground_state": {"method": "r²SCAN", "program": "dft", "energy_above_hull_meV_per_atom": 36, "magnetic_order": "none"}, "notes_on_the_results": {"notes": ["The parameters are for atoms at rest. Velocities are for the γ ray of 77.3 keV. The splitting has the sign of eQVzz, for the ground level's tabulated quadrupole moment Q of +547 mb (Stone, IAEA, INDC(NDS)-0833, 2021).", "At Au the isomer shift comes out as +6.15 mm/s.", "At Au, a coarser mesh of k-points changes the quadrupole splitting by 0.05 mm/s.", "By Löwdin's projections in the DFT code, Au's d orbitals hold 9.73 electrons, and dxy + dx²−y² − (dxz + dyz)/2 − dz² is 0.00, with z along the axis of Vzz. These counts move charge from anions to cations, so they compare only between sites with like neighbours, and to about 0.03 electron. A positive imbalance makes Vzz more positive, but uneven p orbitals, which aren't counted, often outweigh it.", "The isomer shift is against a source in Pt, from the density at the nucleus by a straight line that is fitted to the measured shifts of 12 sites. It misses those by nearly a fifth of their range, so the shift isn't given as a value."]}, "run_times": {"this_property": ["r²SCAN single point with electric field gradients (12 atoms, 864 k-points): 2.6 min on 4 vCPUs (Intel Xeon).", "r²SCAN single point with electric field gradients on a coarser k-mesh as a check (12 atoms, 320 k-points): 28 s on 4 vCPUs (Intel Xeon).", "r²SCAN single point (12 atoms, 320 k-points): 60 s on 16 vCPUs (AMD EPYC).", "Together these used 28 vCPU-minutes."]}}